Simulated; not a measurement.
{"formula": "LaY2Pd2AgIn3", "space_group": "Amm2", "property": "optical response and colour of a metal", "method": {"name": "r²SCAN", "program": "dft", "known_error": "In our tests on 21 metals, its reflectance near 633 nm missed the measured one by 4 percentage points in the median, but by 19 to 28 in copper, TiN and AuAl₂, and in an earlier test by 38 in VN."}, "notes": ["The spectrum is that of independent particles, without local fields or spin–orbit coupling. The free electrons' damping isn't calculated, but taken as 0.1 eV. The transitions between bands are smeared by 0.1 eV, and their lifetimes, which would smooth peaks and dips, are left out.", "A reflectance is a flat surface's at normal incidence, and the colour is that of its mirror reflection in daylight. They and ε are means over polarisations. The film is free-standing and has that mean ε, and the sunlight is AM1.5G. The sphere is far smaller than the wavelength, and a value for a range is a mean over photon energy. The dip is the lowest clear local minimum from 390 to 750 nm, and its place is only rough.", "r²SCAN misplaces the f levels of La, so the transitions from or to them are unreliable.", "The lowest plasmon is taken as the first energy at which ε₁ rises through zero with an ε₂ under 2, or under 5 if that zero is sharp. The strongest peak of energy loss can lie far higher. Over 8 eV ε₁ often grazes zero, so the plasmon can be many eV wide, and another zero could have counted. Its energy hasn't been tested against measurement."], "values": {"unscreened_plasma_energy_of_free_electrons_eV": 3.34, "least_unscreened_plasma_energy_over_polarisations_eV": 2.45, "polarisation_of_plasmon_and_onset": "along a", "lowest_plasmon_eV": 11.75, "interband_onset_eV": null, "reflectance_percent": {"450 nm": 52, "550 nm": 52, "633 nm": 54, "650 nm": 54}, "permittivity_at_633_nm": {"ε1": 0.2, "ε2": 20}, "dip_in_reflectance": {"wavelength_nm": 400, "reflectance_percent": 46}, "interband_ε2": {"0.5 eV": 39, "0.75 eV": 23, "1 eV": 29, "1.25 eV": 37, "1.5 eV": 28, "2 eV": 20, "3 eV": 12, "5 eV": 6.3}, "colour_CIELAB": {"L*": 78, "a*": 1, "b*": 1, "C*": 2}, "sunlight_absorbed_by_an_opaque_piece_percent": 43, "daylight_through_a_10_nm_film_percent": 25, "width_of_hyperbolic_range_eV": 0.0, "absorption_of_a_small_sphere_in_water_um2_per_um3": {"400 to 700 nm": 17, "700 to 1350 nm": 4.8}, "mean_interband_ε2_from_800_to_2500_nm": 30}, "structure": {"cell": {"a": 3.884, "b": 13.584, "c": 7.863}, "sites": [["La", "2a", 0, 0, 0], ["Y", "4d", 0, 0.205, 0.3805], ["Pd", "4e", 0.5, 0.1689, 0.0848], ["Ag", "2a", 0, 0, 0.5861], ["In", "2b", 0.5, 0, 0.3294], ["In", "4e", 0.5, 0.1355, 0.7141]], "relaxed_in": "r²SCAN", "starting_structure": "a calculated one from the Open Quantum Materials Database"}, "ground_state": {"method": "r²SCAN", "program": "dft", "energy_above_hull_meV_per_atom": 24, "magnetic_order": "none"}, "notes_on_the_results": {"notes": ["The free electrons' plasma energy is 3.34 eV (4.5 along a, 2.6 along b and 2.5 along c). The plasmon is given for light polarised along a, where the crystal conducts best. That polarisation's ε₁ first rises through zero at 0.90 eV, but with an ε₂ of 19 that is too damped to count as a plasmon. The lowest zero that is sharp, or has little loss, is the plasmon at 11.75 eV.", "Up to 8 eV, the mean ε₂ of the transitions between bands has a local peak of 39 at 1.2 eV. For light polarised along a, the ε₂ of the transitions between bands is already over 1 at 0.3 eV, the lowest energy that is looked at, so no onset is given. A clear window, in which it stays under 1 just above the plasmon, is looked for only where the plasmon lies under 5 eV.", "At 633 nm, by axis, ε is −1.6 + 14i along a, 1.5 + 23i along b and 0.65 + 24i along c. Depending on the polarisation, it reflects 50% along a, 55% along b and 56% along c, a contrast of 6 points.", "The absorption of a small sphere of it in water has no strong, clear peak between 0.5 and 5 eV, but rises to 85 μm² per μm³ by 5 eV. The sphere's plasmon needs ε₁ near −3.5 and a small ε₂.", "From 1.19 eV to 1.61 eV, ε₁ is negative for one polarisation and positive for another, and that is the widest of several such stretches. But to count as hyperbolic it has to be larger in size than ε₂ in both, and no such range is 0.05 eV wide. Within that stretch it comes nearest at 1.25 eV, where ε is −4.9 + 35i along a, 4.8 + 39i along b and 5.5 + 39i along c."]}, "run_times": {"this_property": ["r²SCAN single point with independent-particle optics (9 atoms, 288 k-points, 72-point k-mesh for the optics, 157 bands, k·p interpolation between the k-points): 2.2 min on 4 vCPUs (AMD EPYC)."]}}